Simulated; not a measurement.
{"formula": "NbWMoMn", "space_group": "F-43m", "property": "optical response and colour of a metal", "method": {"name": "r²SCAN", "program": "dft", "known_error": "In our tests on 21 metals, its reflectance near 633 nm missed the measured one by 4 percentage points in the median, but by 19 to 28 in copper, TiN and AuAl₂, and in an earlier test by 38 in VN."}, "notes": ["The spectrum is that of independent particles, without local fields or spin–orbit coupling. The free electrons' damping isn't calculated, but taken as 0.1 eV. The transitions between bands are smeared by 0.1 eV, and their lifetimes, which would smooth peaks and dips, are left out.", "A reflectance is a flat surface's at normal incidence, and the colour is that of its mirror reflection in daylight. They and ε are means over polarisations. The film is free-standing and has that mean ε, and the sunlight is AM1.5G. The sphere is far smaller than the wavelength, and a value for a range is a mean over photon energy. The dip is the lowest clear local minimum from 390 to 750 nm, and its place is only rough.", "The lowest plasmon is taken as the first energy at which ε₁ rises through zero with an ε₂ under 2, or under 5 if that zero is sharp. The strongest peak of energy loss can lie far higher. Over 8 eV ε₁ often grazes zero, so the plasmon can be many eV wide, and another zero could have counted. Its energy hasn't been tested against measurement."], "structure": {"cell": {"a": 6.209}, "sites": [["Nb", "4a", 0, 0, 0], ["W", "4b", 0.5, 0.5, 0.5], ["Mo", "4c", 0.25, 0.25, 0.25], ["Mn", "4d", 0.75, 0.75, 0.75]], "relaxed_in": "r²SCAN", "starting_structure": "a calculated one from the Alexandria database"}, "values": {"unscreened_plasma_energy_of_free_electrons_eV": 3.27, "lowest_plasmon_eV": 11.07, "interband_onset_eV": null, "reflectance_percent": {"450 nm": 63, "550 nm": 59, "633 nm": 63, "650 nm": 64}, "permittivity_at_633_nm": {"ε1": -0.5, "ε2": 36}, "dip_in_reflectance": {"wavelength_nm": 540, "reflectance_percent": 59}, "interband_ε2": {"0.5 eV": 100, "0.75 eV": 43, "1 eV": 36, "1.25 eV": 70, "1.5 eV": 64, "2 eV": 35, "3 eV": 27, "5 eV": 18}, "plasmonic_quality_−ε1/ε2_at_633_nm": 0.01, "colour_CIELAB": {"L*": 82, "a*": 2, "b*": -2, "C*": 3}, "sunlight_absorbed_by_an_opaque_piece_percent": 35, "daylight_through_a_10_nm_film_percent": 12, "absorption_of_a_small_sphere_in_water_um2_per_um3": {"400 to 700 nm": 8.0, "700 to 1350 nm": 2.2}, "mean_interband_ε2_from_800_to_2500_nm": 58}, "ground_state": {"method": "r²SCAN", "program": "dft", "energy_above_hull_meV_per_atom": 139, "magnetic_order": "none"}, "notes_on_the_results": {"notes": ["The mean ε₁ first rises through zero at 0.74 eV, but with an ε₂ of 47 that is too damped to count as a plasmon. The lowest zero that is sharp, or has little loss, is the plasmon at 11.07 eV.", "Up to 8 eV, the mean ε₂ of the transitions between bands has a local peak of 78 at 1.4 eV. It is already over 1 at 0.3 eV, the lowest energy that is looked at, so no onset is given. A clear window, in which it stays under 1 just above the plasmon, is looked for only where the plasmon lies under 5 eV.", "The absorption of a small sphere of it in water has no strong, clear peak between 0.5 and 5 eV, but rises to 29 μm² per μm³ by 5 eV. The sphere's plasmon needs ε₁ near −3.5 and a small ε₂."]}, "run_times": {"this_property": ["r²SCAN single point with independent-particle optics (4 atoms, 1,024 k-points, 68 bands, k·p interpolation between the k-points): 28 s on 4 vCPUs (Intel Xeon)."]}}